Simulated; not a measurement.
{"formula": "Ta3Mn2Rh", "space_group": "P4/mmm", "property": "relaxed structure and formation energy", "method": {"name": "r²SCAN", "program": "our DFT code", "known_error": "On magnetic metals in our tests, it missed measured formation enthalpies by 0.08 eV per atom and volumes by 2% on average. Its competing phases and elements may have used any of our builds. Put on one zero, their energies agreed within 0.13 meV per atom in nine of ten, but about one magnetic run in fifty ended in another state."}, "notes": ["A learned potential took the relaxation's first steps, and DFT finished it. No distortion of lower symmetry was looked for, except any that an order of spins or orbitals brings, so the crystal may be unstable against one.", "The values with spin–orbit coupling rest on a further run, with no atom moved and the spins started along c. All the others leave it out. In our tests on six compounds, our DFT code and VASP differed by 0.01 eV per atom on average in the coupling's effect on the formation energy.", "The hull is built from a list of measured and predicted phases of these elements, in the same method. Most of those were relaxed by a learned potential and then loosely by DFT, which in a few left the potential's cell as it was.", "In our tests the cohesive energies of 22 transition metals missed by 0.4 eV per atom on average, and a compound carries its elements' errors in proportion.", "The states at the Fermi level are averaged over about 0.1 eV.", "A label such as Ta1 counts that element's sites, in the structure's order.", "The formation energy is relative to bcc Ta, antiferromagnetic δ-Mn (lower in r²SCAN than its usual form) and fcc Rh.", "Our list of phases has no other structure of this formula, so none was compared."], "caution": "Some of these results are doubtful; see the notes after them.", "values": {"formation_energy_eV_per_atom": -0.184, "energy_above_hull_meV_per_atom": 95, "cohesive_energy_eV_per_atom": 6.14, "band_gap_eV": 0.0, "states_at_fermi_level_per_eV_per_atom": 0.58, "unenhanced_sommerfeld_coefficient_mJ_per_K2_per_mol_of_atoms": 1.36, "density_g_per_cm3": 14.22, "volume_Å3_per_atom": 14.71, "magnetic_order": "antiferromagnetic", "kind_of_order_is_decided_in_this_method": true, "net_moment_μB_per_formula_unit": 0.0, "formation_energy_with_spin_orbit_eV_per_atom": -0.194, "band_gap_with_spin_orbit_eV": 0.0, "states_at_fermi_level_with_spin_orbit_per_eV_per_atom": 0.59, "dimensions_of_bonding": 3, "is_polar": false, "nearest_neighbours_Å": {"Ta–Mn": 2.62, "Ta–Rh": 2.79}, "neighbours": {"Ta1": "8 Mn at 2.63 Å and 6 Ta (4 at 3.01 and 2 at 3.06 Å)", "Ta2": "4 Mn at 2.62 Å, 4 Rh at 2.79 Å and 5 Ta (4 at 3.01 and 1 at 3.06 Å)", "Mn": "8 Ta (4 at 2.62 and 4 at 2.63 Å) and 5 Mn (4 at 3.01 and 1 at 3.08 Å)", "Rh": "8 Ta at 2.79 Å and 4 Rh at 3.01 Å"}, "shortest_distances_of_other_pairs_Å": {"Mn–Rh": 3.32}, "lowest_mixture_of_other_formulas": [{"formula": "Ta3Rh", "space_group": "Pm-3n", "share_of_atoms": 0.444, "formation_energy_eV_per_atom": -0.364, "structure_is_by_analogy": true}, {"formula": "TaMn", "space_group": "Pm-3m", "share_of_atoms": 0.333, "formation_energy_eV_per_atom": -0.131, "structure_is_by_analogy": true}, {"formula": "Mn3Rh", "space_group": "Pm-3m", "share_of_atoms": 0.222, "formation_energy_eV_per_atom": -0.331, "structure_is_from": "the Materials Project"}], "energy_above_that_mixture_meV_per_atom": 95}, "structure": {"cell": {"a": 3.013, "c": 9.718}, "sites": [["Ta", "1a", 0, 0, 0], ["Ta", "2g", 0, 0, 0.3153], ["Mn", "2h", 0.5, 0.5, 0.1586], ["Rh", "1d", 0.5, 0.5, 0.5]], "relaxed_in": "r²SCAN", "before_relaxation": {"source": "a calculated one from the Alexandria database", "space_group": "P4/mmm", "cell": {"a": 3.016, "c": 9.87}, "sites": [["Ta", "1a", 0, 0, 0], ["Ta", "2g", 0, 0, 0.3138], ["Mn", "2h", 0.5, 0.5, 0.1569], ["Rh", "1d", 0.5, 0.5, 0.5]]}}, "notes_on_the_results": {"notes": ["DFT often gives a metal weak moments that the real one lacks, so this one's may not be real."]}, "run_times": {"relaxation_and_ground_state": ["The learned potential PET-OMat, first guess at the structure, which DFT may not use (6 atoms): 15 s on 4 vCPUs (AMD EPYC).", "Our DFT code, r²SCAN single point, 22 runs: from 8 s (6 atoms, 384 k-points, light settings) to 41 s (12 atoms, 192 k-points, spin-polarised, light settings) on 4 vCPUs (AMD EPYC), summing to 8.2 min.", "Our DFT code, r²SCAN single point, 2 runs (spin-polarised): 19 s (12 atoms, 512 k-points) and 34 s (24 atoms, 96 k-points, light settings) on 16 vCPUs (AMD EPYC).", "Our DFT code, r²SCAN relaxation, 6 runs: from 9 s (6 atoms, 1,024 k-points, 5 steps) to 45 s (12 atoms, 512 k-points, spin-polarised, 5 steps) on 16 vCPUs (AMD EPYC), summing to 2.0 min.", "Our DFT code, r²SCAN single point, 3 runs (6 atoms, spin-polarised, light settings): from 26 s (384 k-points) to 37 s (400 k-points) on 4 vCPUs (AMD EPYC), summing to 91 s.", "Our DFT code, r²SCAN single point with band energies (12 atoms, 512 k-points, bands at 147 k-points, spin-polarised): 26 s on 16 vCPUs (Intel Xeon).", "Our DFT code, r²SCAN single point with density of states (12 atoms, 98 k-points, 784-point k-mesh for the density of states, spin-polarised): 21 s on 16 vCPUs (AMD EPYC).", "Our DFT code, r²SCAN+SOC single point with density of states (12 atoms, 98 k-points, 784-point k-mesh for the density of states): 42 s on 16 vCPUs (AMD EPYC).", "Together these used 1.8 vCPU-hours."]}}